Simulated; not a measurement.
{"formula": "MgNi2O4", "space_group": "I4_1/a", "property": "surface energy and band edges", "of": {"face": "(1 0 1)", "termination": "half a plane of Ni, with Mg at 0.59 Å beneath it as cut"}, "method": {"name": "r²SCAN on a slab, with HSE06 for the band edges that are marked so", "program": "dft", "known_error": "Magnets with a gap are untested, and on ten faces of other crystals ionisation energies were on average 0.8 eV too low in r²SCAN and 0.4 eV off in HSE06, and up to 1.7 and 1.1 too low."}, "notes": ["The slab was started in the crystal's magnetic order, and no other was tried at the face.", "The moments are sizes, for each element's outermost atoms, however deep those lie. Each is within a sphere whose radius is about 0.4 of its atom's shortest bond, so a change in that bond at the face changes the value by that alone.", "The cut leaves half of one plane on each side, and a face that ends in a whole plane can have very different values.", "The cut breaks 10.3 Ni–O (1.87 to 2.11 Å) and 6.9 Mg–O (1.96 Å) bonds per nm², for the two new faces together.", "The slab's atoms weren't shaken in DFT, so any distortion that orders the orbitals at the face may have been missed. In our tests with a U on six faces whose ions have a choice of orbitals, shaking lowered two surface energies, by 12 and 23%.", "The slab is bare and stoichiometric. A learned potential (PET-OMat) chose its cut and starting positions, from which r²SCAN relaxed it, with its middle held. A reconstruction may have been missed.", "The remaining notes are on the crystal's structure and ground state.", "r²SCAN can choose the wrong magnetic order, or give one to a crystal that really has none."], "caution": "Some of these results are doubtful; see the notes after them.", "values": {"surface_energy_J_per_m2": 1.67, "ionisation_energy_eV": 3.76, "electron_affinity_eV": 3.52, "ionisation_energy_hse06_eV": 4.83, "electron_affinity_hse06_eV": 2.85, "gap_at_face_eV": 0.24, "tensile_surface_stress_averaged_over_directions_N_per_m": -0.3, "outer_atoms_move_out_from_slab_middle_A": {"Ni": -0.07}, "moment_within_spheres_of_topmost_atoms_μB": {"Ni": 1.44}, "their_moment_within_spheres_in_the_crystal_μB": {"Ni": 0.84}}, "structure": {"origin_choice": 2, "cell": {"a": 5.855, "c": 8.057}, "sites": [["Mg", "4a", 0, 0.25, 0.125], ["Ni", "8d", 0, 0, 0.5], ["O", "16f", 0.0269, 0.0217, 0.7334]], "relaxed_in": "r²SCAN", "starting_structure": "a calculated one from the Materials Project", "slab": {"atoms": 140, "thickness_A": 23.7, "surface_cell": {"a": 5.85, "b": 9.96, "gamma": 90.0}}}, "ground_state": {"method": "r²SCAN", "program": "dft", "energy_above_hull_meV_per_atom": 22, "magnetic_order": "ferromagnetic"}, "notes_on_the_results": {"notes": ["In r²SCAN+U (U = 2.4 eV on Ni) the crystal has a gap of 0.37 eV. Here it's relaxed and cut without the U, which our slabs keep only for closed shells, or for magnets with a clear gap. The slab's d or f electrons may still have settled in other orbitals than the crystal's, which isn't checked directly.", "Another cut of this face gives 1.78 J/m², as the mean of its two sides.", "The remaining notes are on the crystal's structure and ground state.", "The crystal lies 22 meV per atom above another structure of this formula, one from our own calculations in space group Imma.", "The gap depends on the magnetic order: on the k-points of the final runs in r²SCAN, an order with opposed spins at +2.3 meV per Ni has a gap about 0.4 eV wider than the given order's.", "Without a U, the gap in r²SCAN of a compound with moments on an open d shell can be several times too narrow."]}, "run_times": {"this_property": ["The learned potential PET-OMat, first guess at the structure, which DFT may not use (14 atoms): 12 s on 4 vCPUs (Intel Xeon).", "The learned potential PET-OMat, screening and relaxations of candidate slabs, 4 runs: from 3.0 min (at most 96 atoms, 1 face) to 7.3 min (at most 96 atoms, 12 faces) on 16 vCPUs (AMD EPYC), summing to 19 min.", "r²SCAN single point, 33 runs (spin-polarised): from 24 s (42 atoms, 9 k-points, cell with vacuum) to 15 min (70 atoms, 100 k-points, cell with vacuum) on 16 vCPUs, summing to 2.1 h.", "r²SCAN single point, 2 runs (14 atoms, spin-polarised): 33 s (200 k-points) and 51 s (225 k-points) on 4 vCPUs (AMD EPYC).", "r²SCAN single point (140 atoms, 50 k-points, spin-polarised, cell with vacuum): 16 min on 32 vCPUs (Intel Xeon).", "r²SCAN relaxation in a fixed cell, 13 runs (spin-polarised, cell with vacuum): from 1.8 min (42 atoms, 16 k-points, 8 steps) to 23 min (140 atoms, 9 k-points, 14 steps) on 16 vCPUs (AMD EPYC), summing to 85 min.", "r²SCAN single point with band energies, 5 runs (spin-polarised, cell with vacuum): from 4.6 min (70 atoms, 25 k-points, bands at 38 k-points) to 15 min (140 atoms, 15 k-points, bands at 22 k-points) on 16 vCPUs (AMD EPYC), summing to 46 min.", "r²SCAN single point with band energies, 2 runs (14 atoms, bands at 1 k-point, spin-polarised): 11 s (4×4×4 k-mesh) and 13 s (5×5×5 k-mesh) on 4 vCPUs (AMD EPYC).", "HSE06 single point with band energies (14 atoms, 4×4×4 k-mesh, bands at 3 k-points, spin-polarised): 50 s on 16 vCPUs (AMD EPYC).", "HSE06 single point, 2 runs (42 atoms, spin-polarised, cell with vacuum): 32 min (9 k-points) and 2.1 h (16 k-points) on 16 vCPUs (AMD EPYC).", "HSE06 single point, 4 runs (84 atoms, spin-polarised, cell with vacuum): from 89 min (4 k-points) to 2.0 h (6 k-points) on 32 vCPUs (AMD EPYC), summing to 6.8 h.", "Together these used 343 vCPU-hours.", "These runs were for 6 cuts of its faces together."]}}